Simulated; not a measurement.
{"material": "monolayer Sb₂Te₃ on Ni(111)", "family": "contacts to monolayer semiconductors", "design": {"channel": "Sb2Te3", "contact": "Ni", "face": null}, "system": "monolayer Sb₂Te₃ on Ni(111)", "channel": "Sb₂Te₃", "contact": "Ni", "contact_structure": "fcc", "contact_face": "(111)", "method": "One unstrained sheet on a slab of the contact, relaxed in r²SCAN+rVV10 by our DFT code, with 0.1 eV of Gaussian smearing, from a structure that the learned potential PET-MAD had chosen and relaxed. The free sheet's HSE06 band edges, with spin–orbit shifts from r²SCAN in VASP, are placed by the electrostatic potential at the sheet's innermost atoms. The values are the cells' weighted mean.", "check_against_measurements": {"summary": "Against published spectra of 18 monolayers on clean conductors (such as those of Bruix et al.), hole barriers were 0.20 eV off (root mean square, and 0.64 at worst), and the change from one channel to another 0.13 eV off, while three monolayer transistors' electron barriers (Xing et al. and Liu et al.) were 0.16 to 0.63 eV under the calculated ones. The change from one contact to another is much less sure: in those spectra it was 0.23 eV off, no better than predicting no change (0.20), and in devices, mostly of thicker flakes that were calculated as one sheet, it was 0.34 eV off against 0.42, a gain that rests on one laboratory's series, with only 5 of 14 large calculated changes measured at half their size or more. One more measured contact gave no result, as its relaxation didn't settle. A later comparison, with one spectrum each of MoSSe, WSSe, PtTe₂, phosphorene, arsenene and PbI₂ (such as that of Sakano et al.), was worse: their hole barriers were 0.38 eV off (0.73 for phosphorene), and a change of channel 0.41 eV, against 0.73 for predicting none. Beyond those, only the dichalcogenides of Mo and W, PtSe₂, InSe and GaSe were compared. The other properties, the metallic compounds and most of the other contacts weren't.", "properties": {"electron barrier": {"bar": "missed, with an error of 0.23 eV in a change of contact in spectra, against 0.20 for predicting no change, though it met the bar in devices and, over all the spectra, for a change of channel", "least_change_taken_as_resolved": "0.45 eV"}, "hole barrier": {"bar": "missed, with an error of 0.23 eV in a change of contact in spectra, against 0.20 for predicting no change, though it met the bar in devices and, over all the spectra, for a change of channel", "least_change_taken_as_resolved": "0.45 eV"}}, "failed": {"a barrier's change between two contacts, against spectra": "an error in a change of 0.23 eV, against a bar of 0.40 and 0.20 for predicting no change, though it beat that against devices"}}, "limits": "This is an ideal, clean and static contact to an undoped sheet, unlike a metal that is evaporated straight onto one. The free sheet's edges are moved rigidly, which leaves out the contact's screening of the gap and the mixing of their states. Barriers read from transistors can be far lower. Only pure Fe, Co and Ni have spin, and no charge density wave is looked for, though a contact's free top layer can relax into one. The sheet can shift one thin slab's work function by up to about 0.3 eV.", "caution": "Some of these results are doubtful; see the notes after them.", "definitions": "The electron barrier is the sheet's conduction edge less the Fermi level, and the hole barrier the Fermi level less its valence edge. The spacing is between the two facing planes of atoms. The work of separation parts the two without letting either relax.", "free_sheet": {"structure": "quintuple layer", "lattice_A": [4.263, 4.263], "ionisation_energy_eV": 5.16, "electron_affinity_eV": 4.426}, "values": {"electron_barrier_eV": -0.232, "hole_barrier_eV": 0.966, "work_function_of_slab_underside_eV": 4.973, "vacuum_level_change_on_adding_sheet_eV": -0.543, "rigid_work_of_separation_J_per_m2": 1.564, "spacing_between_outer_planes_A": 2.136}, "cells": [{"contact_thickness": "5 planes", "contact_strains": [0.0043, 0.0043], "area_A2": 15.74, "weight": 0.5, "values": {"electron_barrier_eV": -0.241, "hole_barrier_eV": 0.975, "work_function_of_slab_underside_eV": 4.971, "vacuum_level_change_on_adding_sheet_eV": -0.553, "rigid_work_of_separation_J_per_m2": 1.563, "spacing_between_outer_planes_A": 2.137}, "largest_force_eV_per_A": 0.027, "structure_from_learned_potential": {"cell_A": [[4.263, 0.0, 0.0], [-2.132, 3.692, 0.0], [0.0, 0.0, 31.535]], "symbols": ["Sb", "Sb", "Te", "Te", "Te", "Ni", "Ni", "Ni", "Ni", "Ni", "Ni", "Ni", "Ni", "Ni", "Ni", "Ni", "Ni", "Ni", "Ni", "Ni"], "positions_A": [[1.42, 2.456, 18.855], [1.424, 4.921, 22.829], [3.558, 3.691, 20.801], [1.426, 2.461, 24.535], [1.424, 4.919, 17.009], [0.011, -0.014, 14.916], [2.117, 1.228, 14.916], [0.008, 2.476, 14.918], [1.421, 2.461, 12.93], [1.421, 0.0, 12.93], [-0.711, 1.231, 12.93], [0.711, 1.231, 10.941], [2.842, 2.461, 10.941], [2.842, 0.0, 10.941], [4.263, 0.0, 8.963], [2.132, 1.231, 8.963], [0.0, 2.461, 8.963], [1.421, 2.461, 7.0], [1.421, 0.0, 7.0], [-0.711, 1.231, 7.0]]}, "structure_after_dft": {"cell_A": [[4.263, 0.0, 0.0], [-2.132, 3.692, 0.0], [0.0, 0.0, 31.535]], "symbols": ["Sb", "Sb", "Te", "Te", "Te", "Ni", "Ni", "Ni", "Ni", "Ni", "Ni", "Ni", "Ni", "Ni", "Ni", "Ni", "Ni", "Ni", "Ni", "Ni"], "positions_A": [[1.422, 2.46, 18.902], [1.422, 4.92, 22.859], [3.555, 3.69, 20.863], [1.423, 2.459, 24.566], [1.423, 4.922, 17.06], [0.011, -0.01, 14.924], [2.119, 1.228, 14.924], [0.005, 2.476, 14.924], [1.421, 2.461, 12.934], [1.421, 0.0, 12.934], [-0.711, 1.231, 12.934], [0.711, 1.231, 10.938], [2.842, 2.461, 10.938], [2.842, 0.0, 10.938], [4.263, 0.0, 8.943], [2.132, 1.231, 8.943], [0.0, 2.461, 8.943], [1.421, 2.461, 6.965], [1.421, 0.0, 6.965], [-0.711, 1.231, 6.965]]}}, {"contact_thickness": "6 planes", "contact_strains": [0.0043, 0.0043], "area_A2": 15.74, "weight": 0.5, "values": {"electron_barrier_eV": -0.222, "hole_barrier_eV": 0.956, "work_function_of_slab_underside_eV": 4.975, "vacuum_level_change_on_adding_sheet_eV": -0.534, "rigid_work_of_separation_J_per_m2": 1.565, "spacing_between_outer_planes_A": 2.136}, "largest_force_eV_per_A": 0.037, "structure_from_learned_potential": {"cell_A": [[4.263, 0.0, 0.0], [-2.132, 3.692, 0.0], [0.0, 0.0, 33.523]], "symbols": ["Sb", "Sb", "Te", "Te", "Te", "Ni", "Ni", "Ni", "Ni", "Ni", "Ni", "Ni", "Ni", "Ni", "Ni", "Ni", "Ni", "Ni", "Ni", "Ni", "Ni", "Ni", "Ni"], "positions_A": [[-0.719, 1.219, 20.845], [-0.72, 3.692, 24.818], [1.418, 2.454, 22.788], [-0.715, 1.227, 26.523], [-0.714, 3.687, 18.998], [-0.018, -0.002, 16.906], [2.137, 1.245, 16.908], [0.009, 2.447, 16.905], [1.421, 2.461, 14.921], [1.421, 0.0, 14.921], [-0.711, 1.231, 14.921], [0.711, 1.231, 12.933], [2.842, 2.461, 12.933], [2.842, 0.0, 12.933], [4.263, 0.0, 10.942], [2.132, 1.231, 10.942], [0.0, 2.461, 10.942], [1.421, 2.461, 8.964], [1.421, 0.0, 8.964], [-0.711, 1.231, 8.964], [0.711, 1.231, 7.0], [-1.421, 2.461, 7.0], [2.842, 0.0, 7.0]]}, "structure_after_dft": {"cell_A": [[4.263, 0.0, 0.0], [-2.132, 3.692, 0.0], [0.0, 0.0, 33.523]], "symbols": ["Sb", "Sb", "Te", "Te", "Te", "Ni", "Ni", "Ni", "Ni", "Ni", "Ni", "Ni", "Ni", "Ni", "Ni", "Ni", "Ni", "Ni", "Ni", "Ni", "Ni", "Ni", "Ni"], "positions_A": [[-0.715, 1.228, 20.886], [-0.716, 3.686, 24.843], [1.417, 2.457, 22.855], [-0.715, 1.225, 26.55], [-0.714, 3.69, 19.056], [-0.012, -0.002, 16.919], [2.136, 1.243, 16.92], [0.009, 2.452, 16.92], [1.421, 2.461, 14.931], [1.421, 0.0, 14.931], [-0.711, 1.231, 14.931], [0.711, 1.231, 12.938], [2.842, 2.461, 12.938], [2.842, 0.0, 12.938], [4.263, 0.0, 10.935], [2.132, 1.231, 10.935], [0.0, 2.461, 10.935], [1.421, 2.461, 8.937], [1.421, 0.0, 8.937], [-0.711, 1.231, 8.937], [0.711, 1.231, 6.96], [-1.421, 2.461, 6.96], [2.842, 0.0, 6.96]]}}], "notes_on_the_results": {"notes": ["in the slab's own method the sheet's conduction edge lies at +0.00 eV from the Fermi level, so with 0.1 eV of smearing electrons enter that band and hold the Fermi level there; the electron barrier uses HSE06's edge with its spin–orbit shift, which lies at −0.23 eV from that one", "a negative electron barrier means that there is none, and its size is overstated, by up to 0.23 eV, since in the slab's own method, which has no spin–orbit coupling, that band begins to fill so much later", "the sheet is chemically bound, by over 1 J/m², so mixed states may lie in its gap, and the barriers only say where the free sheet's edges would lie"]}, "run_times": ["starting structure from the learned potential PET-MAD, 2 runs (20 to 23 atoms): 32 to 33 s each on 16 vCPUs (AMD EPYC).", "r²SCAN+rVV10 relaxation in our DFT code, 2 runs (20 to 23 atoms): 137 to 390 s each on 16 vCPUs (AMD EPYC).", "r²SCAN+rVV10 single point in our DFT code, 2 runs (20 to 23 atoms): 633 to 849 s each on 16 vCPUs (AMD EPYC, Intel Xeon).", "r²SCAN+rVV10 single points on the whole and its two parts in our DFT code, 2 runs (20 to 23 atoms): 356 to 429 s each on 16 vCPUs (AMD EPYC)."]}